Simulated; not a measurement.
{"material": "Ti₃Ir on AlGaN₂(10-10)", "family": "contacts to nitride semiconductors", "design": {"semiconductor": "AlGaN2", "face": "(10-10)", "contact": "Ti3Ir"}, "name": "Ti₃Ir on AlGaN₂(10-10)", "semiconductor": "AlGaN2", "semiconductor_face": "(10-10)", "contact": "Ti3Ir", "contact_structure": "relaxed from COD 1537950", "contact_space_group": "Pm-3n", "spin": "none, so any magnetic order is left out", "terminating_element": null, "segregated_element": null, "method": "Periodic cells of alternating semiconductor and contact, each with two interfaces and its own orientation of the contact, which takes the strain. The learned potential PET-MAD chose each cell's endings and arrangement. Our DFT code then relaxed all but the semiconductor's middle in r²SCAN (PAW, 480 eV). A barrier joins r²SCAN's Fermi level to the bulk's HSE06 band edges through the electrostatic potential in that middle, with spin–orbit coupling in the valence edge. It is the named face's, and the interface energy is the mean of that face's and the opposite one's. The interface energy is against the bulk semiconductor and the strained contact, whose strain energy is the learned potential's, at the chemical potentials given, which are in the middle of any range that is left free, and against the pure element for any added atoms. That with no reservoir has each cell at the potentials that favour it least, of those that the two crystals allow with the difference between the two mixed elements held as given. A relaxation has settled once its forces are under 0.12 eV/Å and the next step promises under 0.03 eV, or once they are under 0.35 eV/Å and two steps have gained under 0.03 eV.", "check_against_measurements": {"summary": "This method failed its comparison with measurements on such contacts. Against published electron barriers of 13 contacts on GaN and AlN, it was 1.16 eV off (root mean square), though studies of n-type and p-type layers differ by more than that among themselves. Within one study, the difference between two contacts was 1.00 eV off, which is worse than the 0.42 eV of predicting none. AlGaN₂, BN, most compounds and interface energies are unchecked. That comparison came before the search was made to favour stoichiometric faces, and a rerun of most of its cases was still worse than predicting none. The calculated gaps of GaN and AlN are 3.15 and 5.61 eV, against a measured 3.43 (Liu et al., MRS Proceedings) and 6.02 (Physical Review B 82, 075208, 2010). So these values are this method's, and aren't known to be a real contact's.", "properties": {}}, "notes": ["this face is nonpolar, but the ordered crystal's two sides differ, so the barrier is one side's, and is rough, as the potential's slope in the semiconductor's middle is followed in a straight line to the face", "every interface is clean and at 0 K; the search lets the outer 3 to 4 Å of each crystal mix, which for a reactive metal can take up most or all of the contact, as that may be only 11 Å thick", "the search is short and can miss the lowest arrangement, and the barriers have no image lowering or band bending", "the k-mesh is shifted to leave out the zone's centre, so states at a band's very edge aren't sampled; a negative barrier means that the Fermi level lies in the band, and its size is rough", "VASP supplied the band edges' small steps from the k-mesh to the true extrema, and the spin–orbit shift", "the two mixed elements' chemical potentials differ as the energies of formation of AlN and GaN do, or as nearly as the contact allows", "in choosing the cells, any more or less N than a stoichiometric face has was priced at whichever end of the semiconductor's range of chemical potentials favours it least", "AlGaN₂ is an ordered crystal, which stands for the alloy with equal parts"], "caution": "Some of these results are doubtful; see the notes after them.", "electron_barrier_eV": 1.64, "hole_barrier_eV": 2.55, "hse06_band_gap_eV": 4.18, "interface_energy_J_per_m2": -0.22, "interface_energy_with_no_reservoir_J_per_m2": 0.27, "values_are": "means over the cells", "cells_without_a_result": 0, "barrier_standard_error_eV": 0.27, "barrier_standard_error_is": "from the 0.27 eV by which such a contact's cells usually scatter", "chemical_potentials_against_the_elements_eV": {"Al": -2.6, "Ga": -0.65, "N": -0.65, "Ti": -0.41, "Ir": -1.24}, "cells": [{"contact_face": "(100)", "contact_strains_percent": [2.0, -5.6], "area_angstrom2": 48.1, "formula": "Al24Ga26Ir8N52Ti28", "electron_barrier_eV": 1.64, "hole_barrier_eV": 2.55, "interface_energy_J_per_m2": -0.22, "rough_electron_barrier_at_the_opposite_face_eV": 1.65, "k_mesh": [6, 4, 1], "largest_force_eV_per_angstrom": 0.231, "relaxation_settled": true, "thickest_mixed_layer_angstrom": 3.0, "contact_atoms": 36, "contact_atoms_over_3.6_angstrom_from_the_semiconductors": 15, "structure_from_the_learned_potential": {"lattice_angstrom": [[0.0, 5.098, 0.0], [-9.436, 0.0, 0.0], [-3.341, -0.082, 35.421]], "species": ["Ti", "Ti", "Ir", "Ti", "Ti", "Ir", "Ti", "Ti", "Ga", "Ga", "Ti", "Ti", "Ti", "N", "N", "Ga", "N", "Ti", "N", "N", "Al", "Al", "Al", "N", "Ga", "Ga", "N", "N", "N", "Ga", "Al", "N", "Al", "N", "Al", "N", "Ga", "N", "Ga", "N", "Ga", "N", "Al", "N", "Al", "N", "Al", "N", "Ga", "N", "Ga", "N", "Ga", "N", "Al", "N", "Al", "N", "Al", "N", "Ga", "N", "Ga", "N", "Ga", "N", "Al", "N", "Al", "N", "Al", "N", "Ga", "N", "Ga", "N", "Ga", "N", "Al", "N", "Al", "N", "Al", "N", "Ga", "N", "Ga", "N", "Ga", "N", "Al", "Al", "Al", "N", "N", "N", "N", "Ga", "Ga", "N", "N", "Ga", "Al", "Al", "Al", "N", "N", "N", "N", "N", "N", "Ga", "Ga", "Ti", "Ti", "Ti", "Ti", "Ir", "Ir", "N", "Ti", "Ti", "Ir", "Ir", "Ti", "Ti", "Ti", "Ti", "Ti", "Ti", "Ti", "Ti", "Ti", "Ti", "Ir", "Ir", "Ti", "Ti"], "cartesian_positions_angstrom": [[-8.7, 1.859, -14.341], [-3.866, 1.866, -14.34], [-6.285, 0.502, -14.286], [-8.608, 4.395, -14.275], [-3.957, 4.401, -14.276], [-1.56, 0.614, -14.165], [-6.283, 2.734, -12.987], [-1.561, 3.249, -12.998], [-8.588, 3.232, -11.873], [-3.976, 3.234, -11.876], [-6.295, 5.137, -11.592], [-9.367, 0.702, -11.491], [-3.227, 0.701, -11.486], [-7.723, 0.685, -10.42], [-4.866, 0.683, -10.415], [-1.578, 2.759, -10.451], [-1.574, 0.686, -10.395], [-6.285, 2.384, -10.077], [-7.732, 3.17, -8.714], [-4.851, 3.171, -8.71], [-7.835, 5.068, -8.649], [-4.747, 5.067, -8.645], [-1.572, 5.136, -8.595], [-1.574, 3.243, -8.629], [-9.363, 2.542, -7.799], [-3.219, 2.542, -7.797], [-3.174, 0.567, -7.744], [-9.407, 0.568, -7.745], [-6.292, 0.592, -7.7], [-6.293, 2.554, -7.541], [-6.29, 0.026, -5.868], [-6.291, 3.246, -5.827], [-3.149, 0.004, -5.905], [-3.158, 3.2, -5.956], [-9.431, 0.004, -5.906], [-9.424, 3.2, -5.957], [-7.864, 2.55, -4.994], [-7.864, 0.584, -4.994], [-4.718, 2.55, -4.994], [-4.718, 0.584, -4.994], [-1.573, 2.55, -4.994], [-1.573, 0.584, -4.994], [-4.718, 0.012, -3.178], [-4.718, 3.217, -3.178], [-1.573, 0.012, -3.178], [-1.573, 3.217, -3.178], [-7.864, 0.012, -3.178], [-7.864, 3.217, -3.178], [-6.291, 2.55, -2.27], [-6.291, 0.584, -2.27], [-3.145, 2.55, -2.27], [-3.145, 0.584, -2.27], [-9.436, 2.55, -2.27], [-9.436, 0.584, -2.27], [-3.145, 0.012, -0.454], [-3.145, 3.217, -0.454], [-9.436, 0.012, -0.454], [-9.436, 3.217, -0.454], [-6.291, 0.012, -0.454], [-6.291, 3.217, -0.454], [-4.718, 2.55, 0.454], [-4.718, 0.584, 0.454], [-1.573, 2.55, 0.454], [-1.573, 0.584, 0.454], [-7.864, 2.55, 0.454], [-7.864, 0.584, 0.454], [-1.573, 0.012, 2.27], [-1.573, 3.217, 2.27], [-7.864, 0.012, 2.27], [-7.864, 3.217, 2.27], [-4.718, 0.012, 2.27], [-4.718, 3.217, 2.27], [-3.145, 2.55, 3.178], [-3.145, 0.584, 3.178], [-9.436, 2.55, 3.178], [-9.436, 0.584, 3.178], [-6.291, 2.55, 3.178], [-6.291, 0.584, 3.178], [-9.436, 0.012, 4.994], [-9.436, 3.217, 4.994], [-6.291, 0.012, 4.994], [-6.291, 3.217, 4.994], [-3.145, 0.012, 4.994], [-3.145, 3.217, 4.994], [-1.573, 2.552, 5.891], [-1.576, 0.588, 5.91], [-7.863, 2.553, 5.895], [-7.861, 0.588, 5.911], [-4.718, 2.551, 5.883], [-4.718, 0.588, 5.909], [-4.719, 5.108, 7.708], [-1.574, 5.109, 7.71], [-7.858, 5.11, 7.712], [-4.718, 3.218, 7.707], [-1.58, 3.215, 7.725], [-7.858, 3.214, 7.732], [0.0, 0.586, 8.615], [-3.155, 2.547, 8.595], [-6.278, 2.548, 8.604], [-3.153, 0.586, 8.642], [-6.282, 0.587, 8.645], [-0.005, 2.546, 8.615], [-9.429, 5.118, 10.408], [-3.144, 5.136, 10.447], [-6.293, 5.135, 10.452], [-3.193, 3.226, 10.437], [-0.015, 3.232, 10.432], [-6.227, 3.231, 10.444], [-7.873, 0.622, 11.299], [-1.556, 0.611, 11.292], [-4.718, 0.644, 11.42], [-7.887, 2.639, 11.4], [-1.555, 2.642, 11.444], [-4.693, 2.648, 11.514], [-1.653, 0.466, 13.243], [-7.848, 0.463, 13.288], [-4.685, 0.221, 13.431], [-2.66, 3.078, 13.67], [-7.172, 3.211, 13.688], [-6.205, 1.102, 14.39], [-0.178, 3.062, 14.413], [-4.94, 2.793, 14.749], [-4.892, 0.404, 16.166], [-0.2, 0.501, 15.854], [-2.588, 4.3, 15.962], [-7.256, 4.336, 16.064], [-2.522, 1.765, 15.962], [-7.331, 1.799, 16.027], [-4.907, 3.058, 17.365], [-0.216, 3.07, 17.21], [-3.71, 0.494, 18.582], [-8.475, 0.504, 18.551], [-6.102, 0.512, 18.61], [-1.35, 0.496, 18.518], [-2.516, 3.035, 18.558], [-7.299, 3.052, 18.573], [-4.902, 3.075, 19.877], [-0.189, 3.078, 19.866]]}, "structure_relaxed_in_r2scan": {"lattice_angstrom": [[0.0, 5.098, 0.0], [-9.436, 0.0, 0.0], [-3.24, 0.009, 35.297]], "species": ["Ti", "Ti", "Ir", "Ti", "Ti", "Ir", "Ti", "Ti", "Ga", "Ga", "Ti", "Ti", "Ti", "N", "N", "Ga", "N", "Ti", "N", "N", "Al", "Al", "Al", "N", "Ga", "Ga", "N", "N", "N", "Ga", "Al", "N", "Al", "N", "Al", "N", "Ga", "N", "Ga", "N", "Ga", "N", "Al", "N", "Al", "N", "Al", "N", "Ga", "N", "Ga", "N", "Ga", "N", "Al", "N", "Al", "N", "Al", "N", "Ga", "N", "Ga", "N", "Ga", "N", "Al", "N", "Al", "N", "Al", "N", "Ga", "N", "Ga", "N", "Ga", "N", "Al", "N", "Al", "N", "Al", "N", "Ga", "N", "Ga", "N", "Ga", "N", "Al", "Al", "Al", "N", "N", "N", "N", "Ga", "Ga", "N", "N", "Ga", "Al", "Al", "Al", "N", "N", "N", "N", "N", "N", "Ga", "Ga", "Ti", "Ti", "Ti", "Ti", "Ir", "Ir", "N", "Ti", "Ti", "Ir", "Ir", "Ti", "Ti", "Ti", "Ti", "Ti", "Ti", "Ti", "Ti", "Ti", "Ti", "Ir", "Ir", "Ti", "Ti"], "cartesian_positions_angstrom": [[-8.736, 1.846, -14.309], [-3.83, 1.855, -14.308], [-6.284, 0.446, -14.182], [-8.613, 4.392, -14.289], [-3.954, 4.401, -14.278], [-1.566, 0.622, -14.109], [-6.284, 2.62, -12.892], [-1.561, 3.306, -12.908], [-8.589, 3.24, -11.847], [-3.978, 3.239, -11.847], [-6.29, 5.068, -11.595], [-9.352, 0.699, -11.489], [-3.229, 0.699, -11.486], [-7.71, 0.667, -10.39], [-4.87, 0.669, -10.388], [-1.571, 2.759, -10.438], [-1.571, 0.69, -10.393], [-6.286, 2.26, -10.138], [-7.744, 3.174, -8.69], [-4.837, 3.175, -8.69], [-7.838, 5.056, -8.625], [-4.742, 5.056, -8.623], [-1.572, 5.135, -8.598], [-1.572, 3.243, -8.612], [-9.361, 2.545, -7.798], [-3.219, 2.545, -7.798], [-3.166, 0.576, -7.732], [-9.414, 0.576, -7.732], [-6.29, 0.595, -7.69], [-6.291, 2.567, -7.571], [-6.291, 0.024, -5.88], [-6.291, 3.24, -5.823], [-3.148, 0.004, -5.911], [-3.156, 3.201, -5.94], [-9.433, 0.004, -5.911], [-9.425, 3.201, -5.94], [-7.864, 2.55, -4.994], [-7.864, 0.584, -4.994], [-4.718, 2.55, -4.994], [-4.718, 0.584, -4.994], [-1.573, 2.55, -4.994], [-1.573, 0.584, -4.994], [-4.718, 0.012, -3.178], [-4.718, 3.217, -3.178], [-1.573, 0.012, -3.178], [-1.573, 3.217, -3.178], [-7.864, 0.012, -3.178], [-7.864, 3.217, -3.178], [-6.291, 2.55, -2.27], [-6.291, 0.584, -2.27], [-3.145, 2.55, -2.27], [-3.145, 0.584, -2.27], [-9.436, 2.55, -2.27], [-9.436, 0.584, -2.27], [-3.145, 0.012, -0.454], [-3.145, 3.217, -0.454], [-9.436, 0.012, -0.454], [-9.436, 3.217, -0.454], [-6.291, 0.012, -0.454], [-6.291, 3.217, -0.454], [-4.718, 2.55, 0.454], [-4.718, 0.584, 0.454], [-1.573, 2.55, 0.454], [-1.573, 0.584, 0.454], [-7.864, 2.55, 0.454], [-7.864, 0.584, 0.454], [-1.573, 0.012, 2.27], [-1.573, 3.217, 2.27], [-7.864, 0.012, 2.27], [-7.864, 3.217, 2.27], [-4.718, 0.012, 2.27], [-4.718, 3.217, 2.27], [-3.145, 2.55, 3.178], [-3.145, 0.584, 3.178], [-9.436, 2.55, 3.178], [-9.436, 0.584, 3.178], [-6.291, 2.55, 3.178], [-6.291, 0.584, 3.178], [-9.436, 0.012, 4.994], [-9.436, 3.217, 4.994], [-6.291, 0.012, 4.994], [-6.291, 3.217, 4.994], [-3.145, 0.012, 4.994], [-3.145, 3.217, 4.994], [-1.575, 2.549, 5.9], [-1.576, 0.586, 5.902], [-7.864, 2.55, 5.903], [-7.863, 0.587, 5.901], [-4.719, 2.547, 5.89], [-4.718, 0.587, 5.901], [-4.726, 5.102, 7.714], [-1.586, 5.105, 7.718], [-7.871, 5.107, 7.716], [-4.726, 3.211, 7.7], [-1.591, 3.21, 7.719], [-7.872, 3.21, 7.726], [-0.012, 0.588, 8.606], [-3.166, 2.538, 8.612], [-6.288, 2.541, 8.611], [-3.162, 0.58, 8.635], [-6.294, 0.583, 8.623], [-0.018, 2.545, 8.63], [-9.454, 5.123, 10.421], [-3.162, 5.127, 10.464], [-6.318, 5.128, 10.446], [-3.21, 3.221, 10.426], [-0.039, 3.237, 10.43], [-6.249, 3.225, 10.423], [-7.894, 0.638, 11.275], [-1.575, 0.629, 11.296], [-4.749, 0.66, 11.371], [-7.908, 2.639, 11.401], [-1.584, 2.648, 11.466], [-4.722, 2.628, 11.491], [-1.661, 0.437, 13.246], [-7.827, 0.41, 13.253], [-4.798, 0.142, 13.392], [-2.623, 3.232, 13.649], [-7.103, 3.208, 13.628], [-6.218, 1.059, 14.489], [-0.123, 3.07, 14.449], [-4.848, 2.728, 14.667], [-4.786, 0.476, 16.094], [-0.149, 0.582, 15.808], [-2.479, 4.349, 15.995], [-7.152, 4.419, 15.942], [-2.383, 1.856, 16.004], [-7.307, 1.859, 16.001], [-4.841, 3.196, 17.261], [-0.118, 3.166, 17.175], [-3.627, 0.59, 18.546], [-8.366, 0.549, 18.516], [-6.013, 0.624, 18.535], [-1.272, 0.551, 18.486], [-2.432, 3.115, 18.526], [-7.199, 3.133, 18.511], [-4.805, 3.199, 19.845], [-0.079, 3.13, 19.861]]}}], "notes_on_the_results": {"notes": ["in its cell the two crystals have mixed, so the interface isn't abrupt: the barrier there is that of the mixed layer found, and not of the contact's own crystal and face, and the interface energy includes the heat of that reaction, as far as this thin cell and short search let it go", "the search could add or remove atoms at the chemical potentials given, as if from a reservoir, and the interface energy includes what that gained; had the two crystals been their only source, with pure elements left over or the alloy's proportions shifted, the same cells would give 0.27 J/m², or less if those elements reacted in turn"]}, "run_times": ["structure search with the learned potential PET-MAD (138 atoms): 663 s on 16 vCPUs (AMD EPYC).", "r²SCAN relaxation in our DFT code (138 atoms): 421 s on 16 vCPUs (Intel Xeon).", "r²SCAN single point in our DFT code (138 atoms): 1,269 s on 16 vCPUs (Intel Xeon)."]}